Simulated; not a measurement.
{"formula": "C17H20Br2O", "space_group": "P2_1", "property": "effective masses", "method": {"name": "r²SCAN+rVV10 without spin–orbit coupling or phonons, as the bare bands' conductivity masses, averaged over each edge's carriers at 300 K", "program": "The DFT code and BoltzTraP2 26.3.1"}, "notes": ["A carrier's mass is the harmonic mean over directions.", "The distance to the next band is the least at one k-point, among the states within 0.1 eV of the edge.", "A density-of-states mass gives the effective density of states at 300 K, and can lie under the conductivity mass where a band isn't parabolic.", "Values are capped at 50 mₑ. A heavier mass is only rough, and the interpolation's noise can make it far too light.", "Coordinates of k are in the reciprocal axes of the conventional cell.", "The remaining notes are on the crystal's structure and ground state.", "In a crystal of molecules, the gap in r²SCAN+rVV10 was typically 35 to 45% narrower than by G₀W₀ in our tests."], "structure": {"cell": {"a": 10.316, "b": 6.892, "c": 11.626, "beta": 110.55}, "sites": [["C", "2a", 0.0145, 0.0028, 0.018], ["C", "2a", 0.0394, 0.5121, 0.7949], ["C", "2a", 0.0566, 0.0102, 0.1455], ["C", "2a", 0.1168, 0.0018, 0.9532], ["C", "2a", 0.1274, 0.4975, 0.0487], ["C", "2a", 0.176, 0.8571, 0.5177], ["C", "2a", 0.1811, 0.5078, 0.8616], ["C", "2a", 0.2198, 0.8131, 0.6551], ["C", "2a", 0.2228, 0.5, 0.9896], ["C", "2a", 0.2468, 0.5973, 0.6741], ["C", "2a", 0.2818, 0.7857, 0.4621], ["C", "2a", 0.2887, 0.5059, 0.8018], ["C", "2a", 0.3237, 0.5743, 0.4897], ["C", "2a", 0.3321, 0.2989, 0.7782], ["C", "2a", 0.3543, 0.5257, 0.6229], ["C", "2a", 0.3858, 0.3188, 0.6721], ["C", "2a", 0.431, 0.1942, 0.889], ["H", "2a", 0.0017, 0.5189, 0.6955], ["H", "2a", 0.0754, 0.7885, 0.4699], ["H", "2a", 0.1022, 0.8738, 0.8947], ["H", "2a", 0.1033, 0.13, 0.8948], ["H", "2a", 0.1392, 0.858, 0.6904], ["H", "2a", 0.1663, 0.0167, 0.1993], ["H", "2a", 0.1631, 0.4918, 0.1483], ["H", "2a", 0.1522, 0.5218, 0.6162], ["H", "2a", 0.1622, 1.0133, 0.5019], ["H", "2a", 0.2227, 1.0006, 0.0187], ["H", "2a", 0.2444, 0.8077, 0.3629], ["H", "2a", 0.2363, 0.2131, 0.7396], ["H", "2a", 0.3142, 0.8931, 0.7056], ["H", "2a", 0.3322, 0.4962, 0.0438], ["H", "2a", 0.3767, 0.8715, 0.4999], ["H", "2a", 0.3813, 0.5803, 0.8629], ["H", "2a", 0.3854, 0.1781, 0.9601], ["H", "2a", 0.4065, 0.532, 0.4574], ["H", "2a", 0.4554, 0.0501, 0.8633], ["H", "2a", 0.4724, 0.7758, 0.0729], ["O", "2a", 0.441, 0.194, 0.6328], ["Br", "2a", 0.1672, 0.4015, 0.3917], ["Br", "2a", 0.4592, 0.1504, 0.2853]], "relaxed_in": "r²SCAN+rVV10", "starting_structure": "a measured one from the Crystallography Open Database"}, "values": {"electron_mass_mₑ": 42, "electron_masses_by_direction_mₑ": {"along b": 30, "at 9° from [101]": 33, "at 2° from [10−1]": "over 50"}, "electron_density_of_states_mass_mₑ": 18, "effective_density_of_conduction_states_at_300_K_per_cm3": 1.9e+21, "conduction_bottom_at": "zone-boundary point k = (0, 0.5, 0.5)", "distance_to_the_next_conduction_band_eV": 0.0, "hole_mass_mₑ": 4.1, "hole_masses_by_direction_mₑ": {"along b": 1.4, "at 13° from a": "over 50", "at 13° from the normal to the ab plane": "over 50"}, "hole_density_of_states_mass_mₑ": 6.9, "effective_density_of_valence_states_at_300_K_per_cm3": 4.6e+20, "valence_top_at": "zone-boundary point k = (0.5, 0, 0)", "distance_to_the_next_valence_band_eV": 0.6}, "ground_state": {"method": "r²SCAN+rVV10", "program": "dft", "energy_above_hull_meV_per_atom": 120, "magnetic_order": "none"}, "notes_on_the_results": {"notes": ["Electrons, whose edge lies at the zone-boundary point k = (0, 0.5, 0.5): 30.3 mₑ along b, 32.9 at 9° from [101] and 110 at 2° from [10−1], with a harmonic mean of 41.6. Their density-of-states mass, with all bands and valleys, is 18.2 mₑ. Two bands meet at the edge, to within 5 meV.", "Holes, whose edge lies at the zone-boundary point k = (0.5, 0, 0): 1.37 mₑ along b, 2700 at 13° from a and over 9100 at 13° from the normal to the ab plane, with a harmonic mean of 4.10. Their density-of-states mass, with all bands and valleys, is 6.95 mₑ. At the edge's own wavevector, the next band lies 0.78 eV lower. Among the states within 0.1 eV of the edge, that vertical distance falls to about 0.60 eV."], "on_the_method": {"known_error": "We have no test on crystals of molecules or on bands as narrow as its electrons' and holes', whose masses depend strongly on the functional, and whose real carriers often hop as small polarons."}}, "run_times": {"this_property": ["r²SCAN+rVV10 single point with band energies, 5 runs (80 atoms, 18 k-points): from 25 s (bands at 2 k-points) to 5.5 min (bands at 320 k-points) on 16 vCPUs (Intel Xeon), summing to 13 min.", "BoltzTraP2, band interpolation and Boltzmann transport (80 atoms, 4 bands, 157 irreducible k-points): 2 s on 4 vCPUs (AMD EPYC).", "Together these used 3.6 vCPU-hours."]}}